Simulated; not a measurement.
{"material": "amorphous In₅₀Sn₂₈Al₁₆Zn₆ oxide", "nominal_atomic_percent": {"Al": 6.13, "In": 19.16, "O": 61.69, "Sn": 10.73, "Zn": 2.3}, "how_its_cells_were_made": "The learned potential PET-MAD-S 1.6 cooled 6 melts of about 102 atoms (starting temperature 3400 to 3900 K) at 75 to 86 K/ps, with its pressure corrected to DFT's, to 45% of their starting temperature, and then to 300 K in a few ps. VASP, in r²SCAN+rVV10 without spin, then relaxed each glass's atoms and volume at 0 K. Springs kept the hot anions from pairing. So fast a quench leaves more disorder than a real glass has, and the composition may really crystallise or unmix.", "cell": "Number 3 of 6. One cell's values scatter about the glass's.", "atoms_in_the_cell": {"Al": 6, "In": 20, "O": 64, "Sn": 11, "Zn": 3}, "structure": {"method": "A learned potential's quench, last relaxed in r²SCAN+rVV10 by our DFT code.", "cubic_cell_side_angstrom": 11.06, "positions_angstrom": {"Al": [[6.4, 5.02, 2.56], [3.89, 6.38, 3.85], [1.96, 7.27, 9.61], [9.24, 0.51, 8.51], [4.01, 0.36, 5.63], [8.98, 5.56, 8.1]], "In": [[4.23, 5.45, 10.94], [0.8, 4.24, 9.87], [6.56, 5.68, 5.84], [7.51, 0.88, 5.99], [9.63, 6.89, 5.11], [1.41, 4.66, 4.76], [3.59, 4.57, 8.06], [9.81, 4.39, 2.41], [4.52, 0.41, 2.39], [1.51, 1.59, 4.12], [9.54, 3.26, 5.96], [2.79, 3.43, 1.84], [2.46, 9.83, 0.25], [7.76, 9.2, 4.25], [6.11, 2.5, 0.58], [6.31, 2.98, 8.29], [4.71, 3.12, 4.84], [8.19, 8.68, 7.4], [1.21, 6.83, 1.29], [8.92, 3.37, 10.28]], "O": [[5.51, 1.19, 5.28], [2.44, 5.5, 9.6], [4.02, 10.26, 6.98], [6.36, 4.29, 4.18], [5.34, 6.38, 2.83], [4.89, 6.04, 8.98], [0.62, 10.69, 4.06], [4.27, 1.47, 0.54], [6.41, 8.93, 9.0], [8.34, 7.43, 10.56], [7.7, 4.99, 9.28], [2.92, 1.74, 5.76], [4.58, 3.54, 9.76], [1.27, 8.74, 2.28], [7.08, 8.74, 2.21], [3.52, 2.05, 3.18], [0.51, 2.9, 5.69], [3.8, 8.13, 3.2], [5.17, 4.08, 6.77], [7.59, 2.87, 6.63], [8.87, 5.23, 6.35], [7.46, 0.49, 8.15], [9.55, 8.67, 3.12], [1.15, 0.09, 1.14], [0.97, 0.08, 7.16], [1.03, 8.94, 9.39], [2.12, 6.87, 4.41], [7.24, 6.8, 7.55], [4.91, 1.27, 8.47], [1.01, 3.3, 3.0], [7.21, 2.3, 9.98], [9.56, 8.9, 5.78], [10.61, 5.35, 4.27], [2.77, 7.79, 0.06], [1.93, 2.71, 0.0], [7.96, 5.73, 2.14], [9.59, 0.95, 6.75], [10.38, 6.32, 1.76], [9.21, 2.9, 3.89], [2.75, 5.46, 1.44], [10.58, 3.67, 0.46], [9.41, 9.81, 8.73], [5.27, 4.2, 1.4], [10.01, 1.51, 9.72], [4.6, 6.72, 5.52], [2.08, 5.34, 6.75], [7.61, 7.19, 4.77], [3.48, 10.61, 4.14], [1.88, 8.86, 6.01], [0.37, 6.67, 10.3], [3.42, 4.62, 4.07], [4.4, 9.83, 1.15], [5.68, 6.97, 0.24], [6.79, 9.86, 6.25], [8.27, 0.16, 4.18], [2.93, 7.91, 8.21], [10.16, 4.28, 8.63], [6.43, 1.13, 2.21], [9.77, 0.71, 1.73], [8.08, 3.13, 1.43], [2.22, 2.91, 8.49], [10.09, 8.95, 0.61], [2.86, 10.93, 9.56], [9.75, 7.18, 8.12]], "Sn": [[2.19, 9.05, 4.01], [10.75, 10.08, 2.17], [5.74, 10.52, 8.09], [5.24, 8.13, 1.78], [2.19, 9.85, 7.94], [3.39, 1.84, 9.83], [2.86, 7.12, 6.38], [8.74, 7.52, 1.54], [6.62, 6.88, 9.49], [8.3, 1.57, 2.73], [10.16, 8.24, 9.78]], "Zn": [[0.08, 1.59, 0.32], [1.4, 1.94, 7.11], [10.62, 10.54, 5.9]]}}, "density": {"method": "The volume that VASP's r²SCAN+rVV10 gave after the learned potential's quench.", "known_error": "It was 4% from the measured density (root mean square) in 45 oxide glasses and dense films.", "g_per_cm3": 6.12}, "thermal_conductivity": {"method": "Calculated by the harmonic theory of Allen and Feldman, in r²SCAN+rVV10 without spin, by our plane-wave PAW DFT code. That relaxed the cell's atoms again at its volume, to 0.003 eV/Å, and found its force constants by perturbation theory, at 500 eV and Γ. They were interpolated to 4×4×4 wavevectors, with the long-ranged forces of the Born charges. A mode's diffusivity sums its couplings to the others by the heat flux, and we gave that sum's delta function a Gaussian's standard deviation of 1 meV, which is four spacings of the lower half of the modes. The modes have Bose–Einstein statistics, and the structure is frozen at every temperature. Anharmonicity, the long free paths of sound waves, any electrons' heat and a film's interfaces are left out.", "known_error": "It usually reads low, and it failed its check on films. For about 55 bulk oxide glasses at room temperature, it gave a median 0.8 of the measured value, and 0.65 to 1.1 for eight in ten. About a quarter of those were measured as diffusivities, which we multiplied by our own heat capacities. For 19 oxide and nitride films the median was 0.8 too, but that range was 0.5 to 1.6, and it predicted the changes between one laboratory's films no better than assuming none. In–Zn and In–Ga–Zn oxides read 0.45 to 0.75, and no oxide of Hf or Zr could be checked. Other temperatures are nearly unchecked, and the cold values can be much lower still, as Si₃N₄'s was at 100 K.", "at_300_k_w_per_m_k": 0.753, "along_x_y_and_z_at_300_k_w_per_m_k": [0.726, 0.818, 0.717], "by_temperature_w_per_m_k": {"100 K": 0.417, "150 K": 0.551, "200 K": 0.643, "250 K": 0.708, "300 K": 0.753, "400 K": 0.809, "500 K": 0.839, "600 K": 0.857}}, "dielectric_response": {"method": "Perturbation theory in r²SCAN+rVV10 by our DFT code, on a shifted 2×2×2 mesh, with the ions' part from the harmonic modes at Γ. One soft mode can dominate that part in a cell.", "known_error": "These weren't themselves checked against measurements. In 356 oxide cells both constants were a median 2% above those of a method in VASP, whose static constant erred by about 25% against measured oxides. That one was 1.6 to 1.8 times too high for five of nine films with much La or Zr, and only 0.4 to 0.6 of the four highest measured constants, those of Nb₂O₅, SrTa₂O₆, LaLuO₃ and a bismuth borate.", "electronic_dielectric_constant": 4.11, "static_dielectric_constant": 15.2, "mean_born_charges_e": {"Al": 2.77, "In": 3.26, "O": -2.07, "Sn": 4.0, "Zn": 2.23}}, "run_times": ["r²SCAN+rVV10 relaxation, perturbation theory with a field and Allen–Feldman sums in our DFT code (104 atoms): 680 s on 16 vCPUs (AMD EPYC)."]}